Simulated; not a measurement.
{"formula": "Pt12GaSn3", "space_group": "P4/mmm", "property": "Bader charges", "method": {"name": "r²SCAN, with Bader's analysis of the density", "program": "our DFT code", "known_error": "In our tests on over 100 crystals, our DFT code's and VASP's mean charges of an element differed by 0.01 e in the median, and by about 0.3 e at most, in perchlorates, where our DFT code's match a calculation with all the electrons."}, "notes": ["Sites are numbered by element in the order of the structure's list, and are given only where an element's atoms differ by 0.05 e or more.", "A Bader charge is not an oxidation state: in a salt it's usually smaller, and in an alloy it also counts how the atoms share the space.", "Our own script averages the atoms' charges, and gives any maximum of the density on a bond between two like atoms of a non-metal or metalloid to those atoms.", "Electrons between the atoms, as in an electride, count as an atom's unless the density has a maximum there.", "The values leave out spin–orbit coupling."], "structure": {"cell": {"a": 3.999, "c": 15.964}, "sites": [["Pt", "1a", 0, 0, 0], ["Pt", "1b", 0, 0, 0.5], ["Pt", "2g", 0, 0, 0.2468], ["Pt", "4i", 0, 0.5, 0.1187], ["Pt", "4i", 0, 0.5, 0.373], ["Ga", "1c", 0.5, 0.5, 0], ["Sn", "1d", 0.5, 0.5, 0.5], ["Sn", "2h", 0.5, 0.5, 0.2442]], "relaxed_in": "r²SCAN", "starting_structure": "a calculated one from the Alexandria database"}, "values": {"mean_charges_e": {"Pt": -0.39, "Ga": 0.99, "Sn": 1.25}, "charges_of_unlike_sites_e": {"Pt1": -0.28, "Pt2": -0.43, "Pt3": -0.43, "Pt4": -0.39, "Pt5": -0.4}, "mean_basin_volumes_Å3": {"Pt": 17.0, "Ga": 10.4, "Sn": 13.4}}, "ground_state": {"method": "r²SCAN", "program": "our DFT code", "energy_above_hull_meV_per_atom": 0, "magnetic_order": "none"}, "notes_on_the_results": {"notes": ["The remaining notes are on the crystal's structure and ground state.", "Spin–orbit coupling takes the ground state's density of states at the Fermi level from 0.35 to 0.43 per eV per atom."]}, "run_times": {"this_property": ["Our DFT code, r²SCAN single point with Bader charges (16 atoms, 864 k-points): 34 s on 16 vCPUs (Intel Xeon)."]}}